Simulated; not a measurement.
{"formula": "Zr5Ru4Ir", "space_group": "P4/mmm", "property": "Mössbauer parameters", "of": {"nucleus": "193Ir"}, "method": {"name": "r²SCAN", "program": "dft", "known_error": "These runs use's own PAW data, which differ from the ground state's."}, "notes": ["Spin–orbit coupling is left out, which can move the gradients at and beside Ir. In our tests it moved some heavy elements' by next to nothing, and Bi's in Bi₂Se₃ by over half."], "values": {"sites": {"Ir": {"isomer_shift_mm_per_s": 1.66, "quadrupole_splitting_mm_per_s": -1.28, "Vzz_1e21_V_per_m2": -8.33, "asymmetry": 0, "Vzz_axis": "along c"}}}, "structure": {"cell": {"a": 3.277, "c": 16.215}, "sites": [["Zr", "1a", 0, 0, 0], ["Zr", "2g", 0, 0, 0.1998], ["Zr", "2g", 0, 0, 0.3995], ["Ru", "2h", 0.5, 0.5, 0.1003], ["Ru", "2h", 0.5, 0.5, 0.3007], ["Ir", "1d", 0.5, 0.5, 0.5]], "relaxed_in": "r²SCAN", "starting_structure": "a calculated one from the Alexandria database"}, "ground_state": {"method": "r²SCAN", "program": "dft", "energy_above_hull_meV_per_atom": 22, "magnetic_order": "none"}, "notes_on_the_results": {"notes": ["The parameters are for atoms at rest. Velocities are for the γ ray of 73 keV. The splitting has the sign of eQVzz, for the ground level's tabulated quadrupole moment Q of +751 mb (Stone, IAEA, INDC(NDS)-0833, 2021).", "By Löwdin's projections in the DFT code, Ir's d orbitals hold 8.03 electrons, and dxy + dx²−y² − (dxz + dyz)/2 − dz² is +0.07, with z along the axis of Vzz. These counts move charge from anions to cations, so they compare only between sites with like neighbours, and to about 0.03 electron. A positive imbalance makes Vzz more positive, but uneven p orbitals, which aren't counted, often outweigh it.", "The isomer shift is against Ir metal, from the density at the nucleus by a straight line that is fitted to the measured shifts of 7 sites. So few sites make the known error itself unsure, and five of them are complex ions, which we calculated in salts of our own choice."]}, "run_times": {"this_property": ["r²SCAN single point with electric field gradients (10 atoms, 2,352 k-points): 73 s on 4 vCPUs (Intel Xeon).", "r²SCAN single point with electric field gradients on a coarser k-mesh as a check (10 atoms, 1,176 k-points): 1.8 min on 4 vCPUs (Intel Xeon).", "r²SCAN single point (10 atoms, 484 k-points): 24 s on 4 vCPUs (AMD EPYC).", "Together these used 13 vCPU-minutes."]}}